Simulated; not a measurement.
{"formula": "Cd3P2", "space_group": "P4_2/nmc", "property": "relaxed structure and ground state", "method": {"name": "r²SCAN+D3", "program": "dft", "in_general": "The crystal is relaxed with density functional theory in a plane-wave PAW code, using r²SCAN+D3, with spin. That is r²SCAN, a meta-GGA functional, with the D3(BJ) correction for dispersion forces. DFT starts from a learned potential's guess (PET-MAD or PET-OMat) where that lies near the starting structure, and from the starting structure too where the guess goes far. A few collinear magnetic orders are tried wherever a moment survives, and the relaxation keeps the starting symmetry unless such an order lowers it. All this is at 0 K, for perfectly ordered crystals, without zero-point energy, spin–orbit coupling or a Hubbard U. D3 adds an attraction between pairs of atoms, whose strength goes by their elements and their numbers of neighbours. It is used with Becke–Johnson damping and without its three-body term. D4 has one, but its pair terms differ too, since they depend on charges and have other fitted numbers. In the binding between layers, chains or molecules, that difference outweighed the triples in about half of 38 crystals that we compared. For some elements the pairs' strength can change abruptly with the number of neighbours, which put steps of up to 75 meV per atom in the energies of their measured crystals as we scaled the cells. Such steps turned up with Cr, Mn, Fe, Co, Ni, Ge, Mo, Tc, Ru, Pd, In, Sn, W, Re, Tl and Pb, though seldom with some of them.", "caveats": ["This is the tetragonal Cd₃P₂, of the Zn₃P₂ type. It has also been described as cubic."]}, "values": {"volume_Å3_per_atom": 23.37, "density_g_per_cm3": 5.67, "formation_energy_eV_per_atom": -0.131, "band_gap_eV": 0.43, "least_direct_gap_eV": 0.43, "magnetic_order": "none"}, "structure": {"origin_choice": 2, "cell": {"a": 8.735, "c": 12.253}, "sites": [["Cd", "8g", 0.25, 0.0388, 0.1314], ["Cd", "8g", 0.25, 0.5072, 0.3992], ["Cd", "8g", 0.25, 0.5344, 0.8508], ["P", "4c", 0.75, 0.25, 0.0079], ["P", "4d", 0.25, 0.25, 0.4901], ["P", "8f", 0.0076, 0.9924, 0.25]], "relaxed_in": "r²SCAN+D3", "starting_structure": "a calculated one from the Materials Project", "before_relaxation": {"space_group": "P4_2/nmc", "origin_choice": 2, "cell": {"a": 8.803, "c": 12.35}, "sites": [["Cd", "8g", 0.25, 0.0389, 0.1323], ["Cd", "8g", 0.25, 0.5069, 0.4002], ["Cd", "8g", 0.25, 0.5353, 0.8505], ["P", "4c", 0.75, 0.25, 0.0078], ["P", "4d", 0.25, 0.25, 0.4909], ["P", "8f", 0.0075, 0.9925, 0.25]]}}, "notes_on_the_results": {"notes": ["Relaxed Cd₃P₂: space group P4_2/nmc, 40 atoms in the primitive cell, 23.37 Å³ per atom, 5.67 g/cm³", "Neighbours: Cd1 has 4 P (1 at 2.53, 2 at 2.60 and 1 at 3.05 Å) [CdP₄ tetrahedron, uneven bonds, angles 101 to 120°]. Cd2 has 4 P (1 at 2.50, 1 at 2.51 and 2 at 2.80 Å) [CdP₄ tetrahedron, uneven bonds, angles 98 to 121°]. Cd3 has 4 P (1 at 2.56, 2 at 2.59 and 1 at 3.01 Å) [CdP₄ tetrahedron, uneven bonds, angles 99 to 120°]. P1 has 6 Cd (2 at 2.50, 2 at 2.56 and 2 at 3.05 Å). P2 has 6 Cd (2 at 2.51, 2 at 2.53 and 2 at 3.01 Å). P3 has 6 Cd (2 at 2.59, 2 at 2.60 and 2 at 2.80 Å). The shortest Cd–Cd distance is 3.30 Å.", "Formation energy: −0.131 eV per atom, from hcp Cd (space group P6_3/mmc) and black P (space group Cmce; measured enthalpies usually start from red P or else from white P, which lies higher).", "Magnetism: no moments survive from a start with parallel spins.", "Band gap (r²SCAN+D3): 0.43 eV, direct, at Γ."]}, "run_times": {"this_calculation": ["The learned potential PET-MAD, first guess at the structure, which DFT may not use (40 atoms): 13 s on 4 vCPUs (AMD EPYC).", "r²SCAN+D3 single point, 3 runs (40 atoms): from 16 s (64 k-points) to 26 s (18 k-points, spin-polarised) on 16 vCPUs, summing to 62 s.", "r²SCAN+D3 relaxation (40 atoms, 36 k-points, 5 steps): 20 s on 16 vCPUs (AMD EPYC).", "r²SCAN+D3 single point with band energies, 2 runs (40 atoms, 36 k-points): 17 s (bands at 3 k-points) and 32 s (bands at 33 k-points) on 16 vCPUs (AMD EPYC).", "s-dftd3, D3 dispersion energies at several volumes (40 atoms): 1 s on 4 vCPUs (Intel Xeon).", "Together these used 36 vCPU-minutes."]}}